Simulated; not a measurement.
{"formula": "TaW4Mo", "space_group": "P2_1/m", "property": "electric field gradients and quadrupole couplings", "method": {"name": "r²SCAN", "program": "dft", "known_error": "In our tests on 74 crystals, 83 quadrupole couplings of various elements lay typically 10% from the measured ones, and within 25% four times in five, though small ones can be far off."}, "notes": ["The gradients are for atoms at rest. Vzz is the tensor's principal value of largest size. A coupling is the size of eQVzz/h, for the isotope's tabulated quadrupole moment Q (Stone, IAEA, INDC(NDS)-0833, 2021). A site's number counts its element's sites in the structure's order.", "Spin–orbit coupling is left out, which can move the gradients at and beside Ta and W. In our tests it moved some heavy elements' by next to nothing, and Bi's in Bi₂Se₃ by over half.", "We haven't compared a gradient at W1, W3 and W4 with measurement, so the known error doesn't cover it."], "caution": "Some of these results are doubtful; see the notes after them.", "structure": {"cell": {"a": 5.51, "b": 4.506, "c": 7.804, "beta": 90}, "sites": [["Ta", "2e", 0.1675, 0.25, 0.0826], ["W", "2e", 0.3354, 0.25, 0.4194], ["W", "2e", 0.4995, 0.25, 0.7493], ["W", "2e", 0.8341, 0.25, 0.4165], ["W", "2e", 0.9981, 0.25, 0.7439], ["Mo", "2e", 0.6668, 0.25, 0.086]], "relaxed_in": "r²SCAN", "starting_structure": "a calculated one from the Alexandria database"}, "values": {"sites": {"Ta": {"Vzz_1e21_V_per_m2": 2.4, "asymmetry": 0.38, "isotope": "181Ta", "quadrupole_coupling_size_MHz": 184, "highest_NQR_line_MHz": 38.8}, "W1": {"Vzz_1e21_V_per_m2": -1.72, "asymmetry": 0.42}, "W2": {"Vzz_1e21_V_per_m2": null}, "W3": {"Vzz_1e21_V_per_m2": -2.68, "asymmetry": 0.37}, "W4": {"Vzz_1e21_V_per_m2": -1.82, "asymmetry": 0.43}, "Mo": {"Vzz_1e21_V_per_m2": 1.12, "asymmetry": 0.1, "Vzz_axis": "at 80° to its shortest bond (to W)", "isotope": "95Mo", "quadrupole_coupling_size_MHz": 0.595, "highest_NQR_line_MHz": 0.178}}}, "ground_state": {"method": "r²SCAN", "program": "dft", "energy_above_hull_meV_per_atom": 2, "magnetic_order": "none"}, "notes_on_the_results": {"notes": ["In 10²¹ V/m², Vzz comes out as −1.15 (asymmetry 0.42) at W2. That isn't given as a value, since it changes much with the k-points.", "At Mo, a coarser mesh of k-points changes the gradient by 13%.", "By Löwdin's projections, Mo's d orbitals hold 5.35 electrons, and dxy + dx²−y² − (dxz + dyz)/2 − dz² is −0.04, with z along the axis of Vzz. These counts move charge from anions to cations, so they compare only between sites with like neighbours, and to about 0.03 electron. A positive imbalance makes Vzz more positive, but uneven p orbitals, which aren't counted, often outweigh it.", "At Ta, W1, W3 and W4, a coarser mesh of k-points may change the gradient by up to a quarter, or by 0.04 × 10²¹ V/m² where it is small."]}, "run_times": {"this_property": ["r²SCAN single point with electric field gradients, 2 runs (12 atoms): 15 s (480 k-points) and 28 s (896 k-points) on 16 vCPUs (AMD EPYC).", "r²SCAN single point (12 atoms, 480 k-points): 20 s on 16 vCPUs (AMD EPYC).", "Together these used 17 vCPU-minutes."]}}